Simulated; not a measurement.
{"formula": "CrFe2Ir9", "space_group": "P4/mmm", "property": "Mössbauer parameters", "of": {"nucleus": "193Ir"}, "method": {"name": "r²SCAN", "program": "dft", "known_error": "These runs use the DFT code's usual PAW data, as the ground state did."}, "notes": ["The hyperfine field rests on the calculated magnetic order, leaves out its orbital and dipolar parts, which can be as large, and isn't given as a value. It has hardly been tested at this nucleus, and may be several times off.", "Spin–orbit coupling is left out, which can move the gradients at and beside Ir. In our tests it moved some heavy elements' by next to nothing, and Bi's in Bi₂Se₃ by over half.", "The gradients are those of the magnetic state, whose order, uneven filling of the orbitals or slight distortion can give a site a gradient or an asymmetry that the structure's symmetry forbids.", "The remaining notes are on the crystal's structure and ground state.", "r²SCAN puts the magnetic metals Cr, Fe and Co too low in energy beside many of their compounds, so one that has been made can seem unstable, most of all where that element is among its competing phases.", "r²SCAN can give a metal moments that are too large, or that the real one lacks, and can choose the wrong order."], "caution": "Some of these results are doubtful; see the notes after them.", "structure": {"cell": {"a": 3.81, "c": 11.398}, "sites": [["Cr", "1a", 0, 0, 0], ["Fe", "2g", 0, 0, 0.3372], ["Ir", "1c", 0.5, 0.5, 0], ["Ir", "2e", 0, 0.5, 0.5], ["Ir", "2h", 0.5, 0.5, 0.3323], ["Ir", "4i", 0, 0.5, 0.1649]], "relaxed_in": "r²SCAN", "starting_structure": "a calculated one from the Alexandria database"}, "values": {"sites": {"Ir1": {"isomer_shift_mm_per_s": 0.69, "quadrupole_splitting_mm_per_s": -1.04, "Vzz_1e21_V_per_m2": -6.78, "asymmetry": 0, "Vzz_axis": "along c", "contact_hyperfine_field_T": null}, "Ir2": {"isomer_shift_mm_per_s": 0.41, "quadrupole_splitting_mm_per_s": -0.69, "Vzz_1e21_V_per_m2": -4.34, "asymmetry": 0.41, "Vzz_axis": "at right angles to c", "contact_hyperfine_field_T": null}, "Ir3": {"isomer_shift_mm_per_s": 0.33, "quadrupole_splitting_mm_per_s": -0.92, "Vzz_1e21_V_per_m2": -5.98, "asymmetry": 0, "Vzz_axis": "along c", "contact_hyperfine_field_T": null}, "Ir4": {"isomer_shift_mm_per_s": 0.52, "quadrupole_splitting_mm_per_s": -0.85, "Vzz_1e21_V_per_m2": -5.49, "asymmetry": 0.1, "Vzz_axis": "at right angles to c", "contact_hyperfine_field_T": null}}, "mean_isomer_shift_mm_per_s": 0.47}, "ground_state": {"method": "r²SCAN", "program": "dft", "energy_above_hull_meV_per_atom": 24, "magnetic_order": "antiferromagnetic"}, "notes_on_the_results": {"notes": ["The parameters are for atoms at rest. Velocities are for the γ ray of 73 keV. The splitting has the sign of eQVzz, for the ground level's tabulated quadrupole moment Q of +751 mb (Stone, IAEA, INDC(NDS)-0833, 2021). A site's number counts its element's sites in the structure's order.", "At Ir1 the calculation gives a contact hyperfine field of size 22.9 T.", "At Ir2, a coarser mesh of k-points changes the quadrupole splitting by 0.06 mm/s.", "At Ir2 the calculation gives a contact hyperfine field of zero.", "At Ir3 the calculation gives a contact hyperfine field of size 36.4 T.", "At Ir4, a coarser mesh of k-points changes the quadrupole splitting by 0.07 mm/s.", "At Ir4 the calculation gives a contact hyperfine field of size 3.7 T.", "By Löwdin's projections in the DFT code, Ir1's d orbitals hold 7.88 electrons, and dxy + dx²−y² − (dxz + dyz)/2 − dz² is +0.05, with z along the axis of Vzz; Ir3's d orbitals hold 7.96 electrons, and dxy + dx²−y² − (dxz + dyz)/2 − dz² is +0.09, with z along the axis of Vzz; Ir4's d orbitals hold 7.92 electrons, and dxy + dx²−y² − (dxz + dyz)/2 − dz² is +0.08, with z along the axis of Vzz. These counts move charge from anions to cations, so they compare only between sites with like neighbours, and to about 0.03 electron. A positive imbalance makes Vzz more positive, but uneven p orbitals, which aren't counted, often outweigh it.", "The isomer shift is against Ir metal, from the density at the nucleus by a straight line that is fitted to the measured shifts of 7 sites. So few sites make the known error itself unsure, and five of them are complex ions, which we calculated in salts of our own choice."]}, "run_times": {"this_property": ["r²SCAN single point with electric field gradients (24 atoms, 576 k-points, spin-polarised): 92 s on 16 vCPUs (Intel Xeon).", "r²SCAN single point with electric field gradients on a coarser k-mesh as a check (24 atoms, 324 k-points, spin-polarised): 4.7 min on 16 vCPUs (Intel Xeon).", "r²SCAN single point (24 atoms, 324 k-points, spin-polarised): 67 s on 16 vCPUs (AMD EPYC).", "Together these used 2.0 vCPU-hours."]}}